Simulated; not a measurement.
{"formula": "MgTa3Ru4", "space_group": "I4/mmm", "property": "Mössbauer parameters", "of": {"nucleus": "99Ru"}, "method": {"name": "r²SCAN", "program": "dft", "known_error": "In our tests its isomer shifts missed 11 measured ones by 0.06 mm/s on average, of a range of 1.9."}, "notes": ["The parameters are for atoms at rest. Velocities are for the γ ray of 89.4 keV. The coupling is eQVzz, for the excited level's tabulated quadrupole moment Q of +231 mb (Stone, IAEA, INDC(NDS)-0833, 2021).", "The isomer shift is against Ru metal, from the density at the nucleus by a straight line that is fitted to the measured shifts of 11 sites. Four of those are complex ions, which we calculated in salts of our own choice. We haven't compared this nucleus's calculated couplings with measured ones.", "Spin–orbit coupling is left out, which can move the gradients at and beside Ta. In our tests it moved some heavy elements' by next to nothing, and Bi's in Bi₂Se₃ by over half.", "Where the asymmetry is near 1, the signs and Vzz's axis say little."], "caution": "The crystal's structure or ground state is in some doubt; see the notes after the results.", "values": {"sites": {"Ru": {"isomer_shift_mm_per_s": -0.1, "quadrupole_coupling_mm_per_s": 0.02, "Vzz_1e21_V_per_m2": 0.21, "asymmetry": 0.94, "Vzz_axis": "at right angles to c"}}}, "structure": {"cell": {"a": 4.427, "c": 12.519}, "sites": [["Mg", "2a", 0, 0, 0], ["Ta", "2b", 0, 0, 0.5], ["Ta", "4e", 0, 0, 0.2474], ["Ru", "8g", 0, 0.5, 0.1254]], "relaxed_in": "r²SCAN", "starting_structure": "a guess, made by putting other elements into another crystal's structure, and relaxing or resizing it with learned potentials"}, "ground_state": {"method": "r²SCAN", "program": "dft", "energy_above_hull_meV_per_atom": 0, "magnetic_order": "none"}, "notes_on_the_results": {"notes": ["By Löwdin's projections, Ru's d orbitals hold 7.45 electrons, and dxy + dx²−y² − (dxz + dyz)/2 − dz² is +0.09, with z along the axis of Vzz. These counts move charge from anions to cations, so they compare only between sites with like neighbours, and to about 0.03 electron. A positive imbalance makes Vzz more positive, but uneven p orbitals, which aren't counted, often outweigh it.", "The remaining notes are on the crystal's structure and ground state.", "Learned potentials relaxed some other structures of this formula and put them higher, and DFT didn't calculate them, so one may still be lower."]}, "run_times": {"this_property": ["r²SCAN single point with electric field gradients (8 atoms, 3,200 k-points): 12 s on 16 vCPUs (AMD EPYC).", "r²SCAN single point with electric field gradients (8 atoms, 1,600 k-points): 16 s on 4 vCPUs (AMD EPYC).", "r²SCAN single point (8 atoms, 800 k-points): 23 s on 4 vCPUs (AMD EPYC).", "Together these used 5.8 vCPU-minutes."]}}